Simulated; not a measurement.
{"formula": "KLiSnBr6", "space_group": "P-31c", "property": "electric field gradients and quadrupole couplings", "method": {"name": "r²SCAN+rVV10", "program": "dft", "known_error": "In our tests on 74 crystals, 83 quadrupole couplings of various elements lay typically 10% from the measured ones, and within 25% four times in five, though small ones can be far off."}, "notes": ["The gradients are for atoms at rest. Vzz is the tensor's principal value of largest size. A coupling is the size of eQVzz/h, for the isotope's tabulated quadrupole moment Q (Stone, IAEA, INDC(NDS)-0833, 2021).", "Spin–orbit coupling is left out, which can move the gradients at and beside Sn. In our tests it moved some heavy elements' by next to nothing, and Bi's in Bi₂Se₃ by over half.", "The remaining notes are on the crystal's structure and ground state.", "The gap of a halide in r²SCAN+rVV10 is typically 25 to 35% too narrow, by our tests."], "structure": {"cell": {"a": 6.904, "c": 13.929}, "sites": [["K", "2b", 0, 0, 0], ["Li", "2c", "1/3", "2/3", 0.25], ["Sn", "2d", "2/3", "1/3", 0.25], ["Br", "12i", 0.0093, 0.3732, 0.6408]], "relaxed_in": "r²SCAN+rVV10", "starting_structure": "a calculated one from the Alexandria database"}, "values": {"sites": {"K": {"Vzz_1e21_V_per_m2": -0.7, "asymmetry": 0.0, "isotope": "39K", "quadrupole_coupling_size_MHz": 1.02, "highest_NQR_line_MHz": 0.508}, "Li": {"Vzz_1e21_V_per_m2": 0.008, "asymmetry": 0.0, "isotope": "7Li", "quadrupole_coupling_size_MHz": 0.0079, "highest_NQR_line_MHz": 0.0039}, "Sn": {"Vzz_1e21_V_per_m2": -0.46, "asymmetry": 0.0}, "Br": {"Vzz_1e21_V_per_m2": 37.7, "asymmetry": 0.2, "Vzz_axis": "towards a neighbouring Sn", "isotope": "79Br", "quadrupole_coupling_size_MHz": 282, "highest_NQR_line_MHz": 142}}}, "ground_state": {"method": "r²SCAN+rVV10", "program": "dft", "energy_above_hull_meV_per_atom": 43, "magnetic_order": "none"}, "notes_on_the_results": {"notes": ["By Löwdin's projections, Br's p orbital along the axis of Vzz holds 1.57 electrons, and the two across it 1.94 each on average. These counts move charge from anions to cations, so they compare only between sites with like neighbours, and to about 0.03 electron. In our tests such counts followed large changes of a gradient, but not always those of about 10%."]}, "run_times": {"this_property": ["r²SCAN+rVV10 single point with electric field gradients (18 atoms, 75 k-points): 12 s on 16 vCPUs (Intel Xeon).", "r²SCAN+rVV10 single point (18 atoms, 75 k-points): 11 s on 16 vCPUs (Intel Xeon).", "Together these used 6.1 vCPU-minutes."]}}